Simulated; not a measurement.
{"formula": "LiCePO", "space_group": "P4/nmm", "property": "electric field gradients and quadrupole couplings", "method": {"name": "r²SCAN", "program": "dft", "known_error": "In our tests on 74 crystals, 83 quadrupole couplings of various elements lay typically 10% from the measured ones, and within 25% four times in five, though small ones can be far off."}, "notes": ["The gradients are for atoms at rest. Vzz is the tensor's principal value of largest size. A coupling is the size of eQVzz/h, for the isotope's tabulated quadrupole moment Q (Stone, IAEA, INDC(NDS)-0833, 2021).", "Spin–orbit coupling is left out, which can move the gradients at and beside Ce. In our tests it moved some heavy elements' by next to nothing, and Bi's in Bi₂Se₃ by over half."], "caution": "The crystal's structure or ground state is in some doubt; see the notes after the results.", "structure": {"origin_choice": 2, "cell": {"a": 3.855, "c": 8.682}, "sites": [["Li", "2a", 0.75, 0.25, 0], ["Ce", "2c", 0.25, 0.25, 0.352], ["P", "2c", 0.25, 0.25, 0.8141], ["O", "2b", 0.75, 0.25, 0.5]], "relaxed_in": "r²SCAN", "starting_structure": "a calculated one, made by putting other elements into a structure from the Materials Project or the Crystallography Open Database and relaxing it with the learned potential PET-OMat"}, "values": {"sites": {"Li": {"Vzz_1e21_V_per_m2": -0.06, "asymmetry": 0.0, "Vzz_axis": "along c", "isotope": "7Li", "quadrupole_coupling_size_MHz": 0.058, "highest_NQR_line_MHz": 0.029}, "Ce": {"Vzz_1e21_V_per_m2": null}, "P": {"Vzz_1e21_V_per_m2": -0.49, "asymmetry": 0.0}, "O": {"Vzz_1e21_V_per_m2": 0.57, "asymmetry": 0.0, "isotope": "17O", "quadrupole_coupling_size_MHz": 0.356, "highest_NQR_line_MHz": 0.107}}}, "ground_state": {"method": "r²SCAN", "program": "dft", "energy_above_hull_meV_per_atom": 38, "magnetic_order": "none"}, "notes_on_the_results": {"notes": ["In 10²¹ V/m², Vzz comes out as +8.83 (asymmetry 0.00) at Ce. That isn't given as a value, since the f shell may be partly filled, and this calculation can't be relied on for which of its orbitals are filled.", "The remaining notes are on the crystal's structure and ground state.", "In r²SCAN, a gap as narrow as this crystal's is often half the real one, or less."]}, "run_times": {"this_property": ["r²SCAN single point with electric field gradients (8 atoms, 294 k-points): 38 s on 4 vCPUs (Intel Xeon)."]}}